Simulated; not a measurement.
{"formula": "Cs2Hg3Sn2S8", "space_group": "P-1", "property": "Bader charges", "method": {"name": "r²SCAN+rVV10, with Bader's analysis of the density", "program": "our DFT code", "known_error": "In our tests on over 100 crystals, our DFT code's and VASP's mean charges of an element differed by 0.01 e in the median, and by about 0.3 e at most, in perchlorates, where our DFT code's match a calculation with all the electrons."}, "notes": ["Sites are numbered by element in the order of the structure's list, and are given only where an element's atoms differ by 0.05 e or more.", "A Bader charge is not an oxidation state: in a salt it's usually smaller, and in an alloy it also counts how the atoms share the space.", "Our own script averages the atoms' charges, and gives any maximum of the density on a bond between two like atoms of a non-metal or metalloid to those atoms.", "The values leave out spin–orbit coupling.", "The remaining notes are on the crystal's structure and ground state.", "The gap in r²SCAN+rVV10 is typically 20 to 30% too narrow, by our tests."], "values": {"mean_charges_e": {"Cs": 0.84, "Hg": 0.53, "Sn": 1.58, "S": -0.81}, "charges_of_unlike_sites_e": {"S1": -0.73, "S2": -0.81, "S3": -0.87, "S4": -0.81}, "mean_basin_volumes_Å3": {"Cs": 38.2, "Hg": 25.1, "Sn": 17.9, "S": 31.0}}, "structure": {"cell": {"a": 6.818, "b": 7.895, "c": 9.124, "alpha": 107.66, "beta": 92.71, "gamma": 109.44}, "sites": [["Cs", "2i", 0.3877, 0.5423, 0.7524], ["Hg", "1a", 0, 0, 0], ["Hg", "2i", 0.1652, 0.9135, 0.622], ["Sn", "2i", 0.2432, 0.8328, 0.2379], ["S", "2i", -0.0068, 0.6987, -0.0036], ["S", "2i", 0.1662, 0.6364, 0.3982], ["S", "2i", 0.2272, 0.1362, 0.3842], ["S", "2i", 0.4245, 0.1385, 0.8507]], "relaxed_in": "r²SCAN+rVV10", "starting_structure": "a calculated one from the Materials Project"}, "ground_state": {"method": "r²SCAN+rVV10", "program": "our DFT code", "energy_above_hull_meV_per_atom": 0, "magnetic_order": "none"}, "run_times": {"this_property": ["Our DFT code, r²SCAN+rVV10 single point with Bader charges (15 atoms, 100 k-points): 23 s on 16 vCPUs (AMD EPYC)."]}}